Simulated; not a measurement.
{"material": "amorphous SiO₂/largely crystalline HfO₂ with an oxide layer of 50% Ra and 50% Yb", "family": "dipole layers between amorphous silica and largely crystalline hafnia", "design": {"dopant": "Yb", "codopant": "Ra", "share": 50}, "added_cations_1e14_per_cm2": {"Ra": 3.63, "Yb": 3.63}, "method": "Learned potentials made this structure. NEP89 quenched the two films, and PET-MAD relaxed them, and then, with every mass set to 25 u, melted the middle of the stack at 5000 K, held it at 3200 K for 4.5 ps, cooled it to 1400 K in 9 ps and then to 100 K, and relaxed it. r²SCAN in VASP at 420 eV (PAW, Γ point, dipole correction) then relaxed it for up to 12 steps, towards 0.12 eV/Å. Atoms tagged 0 stayed where the potentials put them, and those tagged 2 moved as one body. A threshold shift is the vacuum step of a blank, which is the same stack with a layer of HfO₂, less this stack's. The learned potential is poor for open 4f shells, so it melted Lu in place of Yb, and only the DFT relaxation tells the two apart. There Yb is trivalent, with its 4f electrons held in the core, so their levels are left out of the gap. Our DFT code has no PAW file of Eu, Gd or Yb with 4f in the core, so VASP calculated these cells. The undoped ones are our DFT code's.", "check_against_measurements": "This method missed its check: for six elements, differences between mean shifts were 0.32 V off, where 0.25 was allowed and predicting no change gives 0.44. That supports a large change's direction, and not its size. The other quantities are unchecked. No measured shift was compared for Ra. No measured shift was compared for Yb.", "limits": "There is no silicon channel, gate metal or fixed charge, and the layer was put at the interface by hand. The potentials have no explicit long-range electrostatics. PET-MAD's energies favour large dipoles more than r²SCAN's do, so it probably exaggerates differences between layers. The slab's free faces can set its gap. The melt's height is fixed by an assumed volume for each oxide, which the added thickness mostly repeats.", "note": "This is one small glass. Its step scatters from glass to glass by 0.6 to 1.2 V, depending on the layer, so only the mean of many is a prediction. A state's shares are of its weight inside VASP's PAW spheres, and another division would give other shares.", "zero_of_the_shifts": "The blank only adds HfO₂ to HfO₂, which should shift nothing, yet its vacuum step lies 0.26 ± 0.05 V from that of the stack with no layer, for an unknown cause. So the zero of these shifts is unsure by about that much, and those from the blank were mostly more negative than the measured ones.", "threshold_shift_of_all_cells_V": {"mean": -0.791, "standard_error": 0.085, "cells": 128, "mean_from_the_stack_with_no_layer": -0.526}, "r2SCAN": {"vacuum_step_hafnia_less_silica_eV": -0.203, "slab_gap_eV": 3.954, "highest_filled_state_shares": {"O": 0.91, "Si": 0.0, "Hf": 0.06, "Ra": 0.03, "Yb": 0.01}, "lowest_empty_state_shares": {"O": 0.39, "Si": 0.16, "Hf": 0.21, "Ra": 0.09, "Yb": 0.14}, "threshold_shift_V": -1.368, "largest_force_left_eV_per_angstrom": 0.289, "dopants": {"Ra": {"effective_coordination_number": 4.57, "oxygen_bond_angstrom": 2.71, "share_of_its_oxygens_on_Si": 0.26, "share_of_its_oxygens_on_Hf": 0.74}, "Yb": {"effective_coordination_number": 4.37, "oxygen_bond_angstrom": 2.138, "share_of_its_oxygens_on_Si": 0.56, "share_of_its_oxygens_on_Hf": 0.44}}, "Si_O_Si_bridges": 44, "oxygens_on_one_Si": 8, "O_O_bonds": 0}, "structure_from_the_learned_potentials": {"cell_angstrom": [10.5, 10.5, 30.0], "elements": "O Si Si O O Si Si O O Si O O O O O O Si Si O O O O O Si O O O O O Si O O Si Si Si O O O O O Si O Si O O Si O Si O O O O O O Si Si Si O Si O Si O O O O O Si Si Si O O O O O O O Hf O O Hf Hf O Hf O Hf O O Hf O O O Hf O O Hf O Hf O O Hf O O O O Hf O O O Hf Hf O O O Hf O Hf O Hf O O O Hf O Hf O Hf O O O Hf O O Hf O O Hf O Hf O O O Hf O O O O O Ra Yb O O O Yb Ra Ra O Ra Yb O O O Yb", "tags": "011101101001001000001100111100000101100011010011010001100011010011011000122121121211212112122221111211222212211222212111211221121211122122112122111111111111111111", "positions_angstrom": [[3.617, 1.126, 7.554], [9.745, 9.764, 11.34], [8.481, 3.422, 12.769], [7.503, 0.968, 9.896], [2.63, 7.328, 5.727], [7.0, 5.917, 11.7], [3.825, 1.234, 11.5], [6.095, 4.151, 5.964], [6.583, 6.559, 13.078], [1.507, 3.139, 6.35], [9.418, 0.23, 6.181], [2.156, 8.428, 10.208], [2.141, 4.634, 6.111], [0.182, 6.115, 6.173], [5.937, 2.967, 10.401], [10.441, 2.784, 6.018], [6.279, 2.517, 6.154], [1.749, 6.162, 6.503], [7.219, 9.412, 7.033], [8.988, 1.961, 8.104], [3.771, 2.538, 12.42], [10.009, 3.472, 12.143], [2.459, 2.173, 5.453], [8.832, 9.543, 7.134], [7.69, 4.506, 11.812], [2.552, 7.955, 12.757], [9.923, 8.42, 10.424], [1.849, 4.436, 11.13], [9.32, 8.074, 6.737], [2.61, 7.685, 8.823], [4.846, 8.746, 6.494], [6.202, 2.205, 7.753], [6.778, 5.261, 6.955], [4.16, 7.418, 12.957], [9.443, 6.507, 7.109], [10.043, 0.692, 10.554], [7.638, 2.07, 12.314], [1.699, 2.822, 7.945], [9.465, 6.393, 8.74], [7.808, 2.2, 5.703], [0.546, 4.725, 12.002], [5.667, 5.842, 10.667], [3.26, 8.761, 6.27], [10.28, 6.046, 11.314], [5.09, 1.649, 5.438], [9.194, 1.832, 6.479], [3.004, 10.419, 11.94], [2.134, 9.117, 11.681], [9.324, 9.931, 8.632], [7.874, 6.955, 10.802], [3.969, 6.852, 9.136], [2.619, 8.9, 7.748], [6.53, 4.688, 8.454], [0.617, 9.448, 12.268], [6.689, 1.637, 11.099], [3.077, 2.262, 8.581], [6.088, 8.315, 7.4], [6.265, 6.781, 6.91], [9.405, 6.925, 10.264], [4.845, 8.287, 14.099], [3.602, 1.123, 5.923], [3.128, 1.613, 10.054], [8.343, 5.433, 6.61], [1.749, 6.509, 8.111], [4.84, 8.063, 11.49], [8.335, 9.836, 12.026], [5.746, 3.326, 8.831], [8.998, 0.865, 9.306], [5.205, 7.334, 10.07], [5.972, 8.356, 9.033], [3.092, 10.142, 5.42], [4.138, 3.494, 8.681], [1.701, 2.501, 20.972], [0.352, 7.841, 22.556], [0.401, 9.592, 24.511], [1.395, 6.109, 20.85], [1.767, 9.591, 23.036], [3.173, 6.116, 16.824], [4.377, 10.15, 20.336], [7.015, 2.584, 23.055], [0.441, 8.023, 20.506], [5.604, 0.839, 22.566], [4.814, 4.496, 20.625], [3.098, 4.294, 19.33], [9.607, 4.335, 24.147], [9.165, 9.245, 17.562], [8.459, 9.588, 24.576], [0.995, 4.224, 20.176], [4.403, 3.248, 16.328], [8.127, 4.334, 22.768], [0.805, 4.949, 18.333], [7.015, 6.085, 23.054], [3.202, 9.589, 24.571], [8.461, 6.088, 24.576], [1.766, 2.59, 23.034], [9.636, 9.569, 20.758], [5.076, 8.229, 20.237], [5.847, 4.074, 18.979], [3.965, 5.816, 12.98], [7.019, 9.586, 23.05], [3.73, 8.192, 18.693], [8.133, 0.71, 19.533], [5.645, 2.584, 24.527], [5.6, 4.334, 22.568], [1.765, 6.091, 23.036], [2.881, 7.841, 22.752], [1.076, 7.632, 18.608], [8.13, 7.836, 22.763], [9.605, 7.837, 24.146], [4.431, 2.686, 18.168], [6.799, 5.697, 20.883], [5.601, 7.83, 22.568], [8.46, 2.584, 24.58], [9.608, 0.838, 24.145], [5.646, 6.082, 24.527], [9.805, 1.146, 20.563], [0.35, 4.339, 22.555], [6.059, 0.938, 20.294], [6.968, 2.659, 20.969], [6.768, 9.529, 20.938], [0.403, 2.59, 24.512], [8.198, 9.107, 19.35], [4.356, 2.288, 20.422], [4.348, 4.338, 24.148], [5.645, 9.586, 24.517], [2.764, 6.398, 18.656], [7.234, 9.501, 15.094], [2.884, 0.838, 22.75], [3.002, 1.236, 18.248], [4.349, 7.837, 24.148], [4.18, 6.363, 20.389], [8.883, 7.816, 13.719], [2.688, 0.846, 20.193], [2.88, 4.343, 22.752], [0.401, 6.088, 24.513], [8.814, 8.445, 15.668], [0.355, 0.844, 22.554], [4.35, 0.837, 24.147], [1.812, 9.538, 20.917], [5.764, 1.218, 18.312], [8.132, 0.837, 22.76], [7.789, 4.256, 19.92], [3.203, 2.589, 24.563], [3.203, 6.091, 24.568], [9.167, 7.275, 19.72], [0.692, 0.825, 19.301], [0.345, 8.068, 15.485], [5.203, 9.46, 16.675], [0.384, 7.398, 13.518], [5.401, 0.713, 11.473], [8.416, 3.7, 14.311], [6.426, 8.308, 18.754], [6.973, 8.703, 13.16], [1.301, 9.801, 17.218], [6.612, 4.853, 15.695], [0.874, 5.332, 13.482], [2.126, 4.226, 15.592], [9.683, 6.328, 17.901], [8.377, 4.743, 18.166], [9.645, 3.289, 20.286], [8.209, 6.804, 16.412], [3.854, 4.385, 11.456]]}, "structure_after_r2SCAN": {"cell_angstrom": [10.5, 10.5, 30.0], "elements": "O Si Si O O Si Si O O Si O O O O O O Si Si O O O O O Si O O O O O Si O O Si Si Si O O O O O Si O Si O O Si O Si O O O O O O Si Si Si O Si O Si O O O O O Si Si Si O O O O O O O Hf O O Hf Hf O Hf O Hf O O Hf O O O Hf O O Hf O Hf O O Hf O O O O Hf O O O Hf Hf O O O Hf O Hf O Hf O O O Hf O Hf O Hf O O O Hf O O Hf O O Hf O Hf O O O Hf O O O O O Ra Yb O O O Yb Ra Ra O Ra Yb O O O Yb", "tags": "011101101001001000001100111100000101100011010011010001100011010011011000122121121211212112122221111211222212211222212111211221121211122122112122111111111111111111", "positions_angstrom": [[3.617, 1.126, 7.554], [9.777, 9.7, 11.442], [8.483, 3.325, 12.78], [7.476, 0.885, 9.874], [2.63, 7.328, 5.727], [6.968, 5.906, 11.718], [3.799, 1.246, 11.505], [6.095, 4.151, 5.964], [6.408, 6.695, 12.976], [1.507, 3.139, 6.35], [9.418, 0.23, 6.181], [2.171, 8.414, 10.218], [2.141, 4.634, 6.111], [0.182, 6.115, 6.173], [5.958, 2.957, 10.383], [10.441, 2.784, 6.018], [6.279, 2.517, 6.154], [1.749, 6.162, 6.503], [7.219, 9.412, 7.033], [8.988, 1.961, 8.104], [3.768, 2.563, 12.43], [9.93, 3.466, 11.975], [2.459, 2.173, 5.453], [8.832, 9.543, 7.134], [7.557, 4.481, 12.033], [2.709, 7.943, 12.791], [9.879, 8.416, 10.432], [1.86, 4.314, 10.989], [9.32, 8.074, 6.737], [2.61, 7.685, 8.823], [4.846, 8.746, 6.494], [6.202, 2.205, 7.753], [6.778, 5.261, 6.955], [4.393, 7.404, 12.974], [9.443, 6.507, 7.109], [9.992, 0.634, 10.614], [7.648, 2.001, 12.24], [1.699, 2.822, 7.945], [9.465, 6.393, 8.74], [7.808, 2.2, 5.703], [0.586, 4.617, 11.918], [5.674, 5.835, 10.627], [3.26, 8.761, 6.27], [10.416, 6.032, 11.278], [5.09, 1.649, 5.438], [9.194, 1.832, 6.479], [2.963, 10.452, 11.958], [2.212, 9.065, 11.723], [9.324, 9.931, 8.632], [7.942, 6.819, 10.815], [3.969, 6.852, 9.136], [2.619, 8.9, 7.748], [6.53, 4.688, 8.454], [0.678, 9.325, 12.288], [6.665, 1.592, 11.064], [3.077, 2.262, 8.581], [6.088, 8.315, 7.4], [6.265, 6.781, 6.91], [9.458, 6.89, 10.283], [4.961, 8.33, 14.152], [3.602, 1.123, 5.923], [3.115, 1.625, 10.052], [8.343, 5.433, 6.61], [1.749, 6.509, 8.111], [4.808, 8.077, 11.443], [8.457, 9.729, 12.302], [5.746, 3.326, 8.831], [8.992, 0.843, 9.33], [5.207, 7.34, 10.07], [5.972, 8.356, 9.033], [3.092, 10.142, 5.42], [4.138, 3.494, 8.681], [2.345, 1.685, 21.24], [0.964, 6.993, 22.806], [1.012, 8.744, 24.76], [2.014, 5.278, 21.121], [2.378, 8.743, 23.286], [3.904, 5.409, 17.104], [4.99, 9.332, 20.619], [7.627, 1.736, 23.304], [1.052, 7.193, 20.752], [6.216, -0.009, 22.816], [5.424, 3.629, 20.883], [3.717, 3.445, 19.594], [10.219, 3.487, 24.396], [9.7, 8.262, 17.869], [9.071, 8.74, 24.826], [1.605, 3.389, 20.447], [4.838, 2.432, 16.615], [8.738, 3.486, 23.017], [1.443, 4.196, 18.656], [7.627, 5.237, 23.304], [3.814, 8.741, 24.82], [9.073, 5.24, 24.826], [2.378, 1.742, 23.283], [10.236, 8.724, 21.024], [5.65, 7.387, 20.507], [6.464, 3.225, 19.24], [4.004, 5.797, 12.952], [7.63, 8.738, 23.299], [4.25, 7.387, 19.066], [8.705, -0.163, 19.795], [6.257, 1.736, 24.776], [6.212, 3.486, 22.818], [2.377, 5.243, 23.285], [3.493, 6.993, 23.002], [1.66, 6.828, 18.848], [8.742, 6.988, 23.012], [10.217, 6.989, 24.396], [4.9, 1.877, 18.446], [7.435, 4.847, 21.17], [6.213, 6.982, 22.817], [9.072, 1.736, 24.829], [10.219, -0.01, 24.394], [6.258, 5.234, 24.776], [10.347, 0.283, 20.847], [0.962, 3.491, 22.804], [6.639, 0.111, 20.53], [7.584, 1.81, 21.231], [7.36, 8.68, 21.212], [1.014, 1.742, 24.761], [8.759, 8.22, 19.652], [4.959, 1.462, 20.709], [4.96, 3.49, 24.398], [6.256, 8.738, 24.767], [3.366, 5.572, 18.912], [7.602, 8.783, 15.642], [3.496, -0.01, 23.0], [3.602, 0.344, 18.56], [4.96, 6.989, 24.398], [4.819, 5.497, 20.614], [9.083, 7.428, 13.87], [3.281, -0.012, 20.498], [3.491, 3.495, 23.002], [1.013, 5.24, 24.762], [9.254, 7.704, 15.935], [0.966, -0.004, 22.804], [4.962, -0.011, 24.396], [2.415, 8.693, 21.199], [6.317, 0.453, 18.594], [8.744, -0.011, 23.009], [8.404, 3.413, 20.21], [3.815, 1.741, 24.812], [3.815, 5.243, 24.817], [9.774, 6.438, 20.017], [1.267, -0.002, 19.632], [0.716, 7.811, 15.453], [5.478, 8.788, 17.09], [0.612, 7.19, 13.504], [5.354, 0.72, 11.424], [8.533, 3.38, 14.338], [6.983, 7.459, 19.023], [7.263, 8.552, 13.605], [1.753, 9.131, 17.451], [7.267, 3.977, 16.484], [1.03, 5.103, 13.398], [3.136, 3.928, 15.216], [10.339, 5.565, 18.161], [9.027, 3.956, 18.486], [10.257, 2.444, 20.56], [9.097, 5.879, 16.463], [3.852, 4.399, 11.407]]}, "run_times": ["melt and quench of 2 cells with the learned potential PET-MAD, 64 runs (162 atoms): 2,057 to 6,083 s each on 4 vCPUs (AMD EPYC, Intel Xeon).", "r²SCAN relaxation in VASP, 128 runs (162 atoms): 1,213 to 7,098 s each on 16 vCPUs (AMD EPYC, Intel Xeon).", "HSE06 single point in VASP, 4 runs (162 atoms): 1,849 to 2,240 s each on 16 vCPUs (AMD EPYC, Intel Xeon)."]}